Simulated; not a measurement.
{"formula": "Mo3Cr3Ga2", "space_group": "Pmm2", "property": "plasma frequency and Fermi velocity", "method": {"name": "r²SCAN", "program": "The DFT code and BoltzTraP2 26.3.1", "known_error": "In our tests on 28 metals, its plasma frequencies missed the measured ones by 13% in the median and were mostly too high, most of all in the magnets Fe and FeSn, at 1.7 and 2.6 times the measured."}, "notes": ["BoltzTraP2 interpolated the bands from 399 irreducible k-points. The sums over the Fermi surface are at 300 K, without spin–orbit coupling. The plasma frequency is Drude's, unscreened. All electrons are taken to have one mean free path λ, which isn't calculated. Correlations that make electrons heavier are left out.", "These are the figures of the magnetic order that is given, and can change much with that order.", "The remaining notes are on the crystal's structure and ground state.", "r²SCAN puts the magnetic metals Cr, Fe and Co too low in energy beside many of their compounds, so one that has been made can seem unstable, most of all where that element is among its competing phases.", "r²SCAN can give a metal moments that are too large, or that the real one lacks, and can choose the wrong order.", "r²SCAN's large moments on Cr made several metals' volumes over 5% too large in our tests."], "caution": "The crystal's structure or ground state is in some doubt; see the notes after the results.", "values": {"plasma_frequency_eV": 2.42, "rms_fermi_velocity_1e5_m_per_s": 2.65, "resistivity_times_mean_free_path_1e-16_ohm_m2": 24.2, "lowest_plasma_frequency_eV": 2.15, "highest_plasma_frequency_eV": 2.72, "resistivity_times_mean_free_path_along_best_axis_1e-16_ohm_m2": 18.9, "resistivity_times_mean_free_path_along_worst_axis_1e-16_ohm_m2": 29.3, "spin_polarisation_of_current_percent": 10}, "structure": {"cell": {"a": 4.811, "b": 4.887, "c": 4.813}, "sites": [["Mo", "1a", 0, 0, 0], ["Mo", "2h", 0.5, 0.2517, 0.2488], ["Cr", "1a", 0, 0, 0.5066], ["Cr", "2f", 0.2485, 0.5, 0.7542], ["Ga", "1b", 0, 0.5, 0.2577], ["Ga", "1c", 0.5, 0, 0.7444]], "relaxed_in": "r²SCAN", "starting_structure": "a calculated one from the Open Quantum Materials Database"}, "ground_state": {"method": "r²SCAN", "program": "dft", "energy_above_hull_meV_per_atom": 115, "magnetic_order": "ferrimagnetic"}, "notes_on_the_results": {"notes": ["The plasma frequency is 2.72 eV along a, 2.37 along b and 2.15 along c, with a root mean square of 2.42.", "The resistivity times λ is 18.9 × 10⁻¹⁶ Ω m² along a, 27.1 along b and 29.3 along c, with a harmonic mean of 24.2.", "The mean plasma frequency is 1.80 eV for the majority spin and 1.62 eV for the minority spin, which add in squares. In these sums the two spins have 0.21 and 0.24 states per eV and atom, with root-mean-square velocities of 2.91 and 2.41 × 10⁵ m/s. With one relaxation time, the current's spin polarisation is 10%, in favour of the majority spin.", "The remaining notes are on the crystal's structure and ground state.", "In its magnetic order, a distortion shifts atoms by up to 0.03 Å, which is averaged out in the structure that is given."]}, "run_times": {"this_property": ["r²SCAN single point with band energies, 5 runs (16 atoms, 350 k-points, spin-polarised): from 43 s (bands at 155 k-points) to 6.3 min (bands at 399 k-points) on 16 vCPUs, summing to 13 min.", "BoltzTraP2, band interpolation and Boltzmann transport, 3 runs (16 atoms, 19 bands): from 5 s (63 irreducible k-points) to 5 s (399 irreducible k-points) on 4 vCPUs (AMD EPYC), summing to 15 s.", "Together these used 3.6 vCPU-hours."]}}